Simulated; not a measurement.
{"formula": "Ba3Pt2Zn2As4", "space_group": "P-3m1", "property": "orbital make-up of the electronic states", "method": {"name": "r²SCAN+rVV10, with Löwdin's projections of the states", "program": "our DFT code", "known_error": "In our tests on 61 crystals, our DFT code and VASP agreed within 0.05 eV on a centre and 1 point on a share nine times in ten, but another choice of orbitals often changes a share by 10 to 60% of itself, and typically moves a centre by 0.1 eV, or by 0.3 for an early metal's d and 0.7 for a metal's p."}, "notes": ["Our DFT code projects the states on free atoms' orbitals, made orthogonal by Löwdin's method, and our own script averages over energy, so counts and shares are approximate.", "A shell's centre is the mean energy of the middle 80% of its filled states, over all its element's atoms, and its marks are the means around their 10% and 90% points. Its count includes its share of the bonds, so a formally empty shell has one too.", "In our tests against measurement (in arXiv:1505.05245 and arXiv:2007.11150), r²SCAN put the d states of Zn and Cd 1.6 to 3.2 eV too high.", "Energies are from the Fermi level, and states are counted down to −12 eV, or −17 for Ba 5p, Zn 3d, As 4s and As 4p. A shell may have gaps between its marks, so its centre is a mean and needn't be a level. Weight in a distant band can pull a mark far out, and the centre too.", "Densities of states are of both spins, and are converged to about 5%, except beside narrow peaks and in dips. Those at the Fermi level are averaged over about 0.1 eV, so beside a steep edge they take in its tail.", "The rest of the states lies in shells that aren't named, such as most elements' outer s, or in no orbital, as between the atoms. Most metals' empty p shells aren't projected on, so their neighbours' counts and shares take in part of that weight.", "The empty d shell of Ba is projected on for the shares, and not for the counts.", "The d shell of Ba is wide enough to take in part of the neighbours' states, so its weight at the Fermi level can be too high.", "These states are calculated without spin–orbit coupling, which would split Ba 5p and Pt 5d."], "structure": {"cell": {"a": 4.292, "c": 17.128}, "sites": [["Ba", "1a", 0, 0, 0], ["Ba", "2c", 0, 0, 0.28], ["Pt", "2d", "1/3", "2/3", 0.1397], ["Zn", "2d", "1/3", "2/3", 0.555], ["As", "2d", "1/3", "2/3", 0.405], ["As", "2d", "1/3", "2/3", 0.8593]], "relaxed_in": "r²SCAN+rVV10", "starting_structure": "a calculated one, made by putting other elements into a structure from the Materials Project or the Crystallography Open Database and relaxing it with the learned potential PET-OMat"}, "values": {"filled_shells": {"Ba 5p": {"electrons_per_atom": 6.0, "centre_eV": -13.22, "lower_mark_eV": -13.6, "upper_mark_eV": -12.2}, "Pt 5d": {"electrons_per_atom": 9.2, "centre_eV": -2.93, "lower_mark_eV": -4.7, "upper_mark_eV": -1.1}, "Zn 3d": {"electrons_per_atom": 10.0, "centre_eV": -6.94, "lower_mark_eV": -7.1, "upper_mark_eV": -6.7}, "As 4s": {"electrons_per_atom": 1.8, "centre_eV": -10.65, "lower_mark_eV": -12.1, "upper_mark_eV": -6.4}, "As 4p": {"electrons_per_atom": 4.5, "centre_eV": -2.56, "lower_mark_eV": -5.3, "upper_mark_eV": -0.5}}, "states_at_the_fermi_level_per_eV_per_atom": 0.46, "mean_states_per_eV_per_atom_in_ranges_from_the_fermi_level": {"−1.5 to 0 eV": 0.65, "−0.3 to 0 eV": 0.64, "0 to 0.3 eV": 0.21, "0 to 1.5 eV": 0.2}, "shares_at_the_fermi_level_percent": {"As 4p": 46, "Pt 5d": 32, "Ba 5d": 15, "As 4s": 1, "the rest": 6}, "states_at_the_fermi_level_per_eV_per_atom_of_its_element": {"Ba 5d": 0.26, "Pt 5d": 0.81, "Zn 3d": 0.003, "As 4s": 0.015, "As 4p": 0.57}}, "ground_state": {"method": "r²SCAN+rVV10", "program": "our DFT code", "energy_above_hull_meV_per_atom": 39, "magnetic_order": "none"}, "notes_on_the_results": {"notes": ["Within 1.5 eV of the Fermi level the density of states, per eV and atom and averaged over about 0.1 eV, is highest (0.79) at −1.15 eV. It stays above half of that from −1.68 to +0.03 eV, which reaches beyond those 1.5 eV. Within 1.5 eV of the Fermi level it is lowest (0.099) at +0.65 eV."]}, "run_times": {"this_property": ["Our DFT code, r²SCAN+rVV10 single point with density of states, 2 runs (11 atoms, 300 k-points, 1,296-point k-mesh for the density of states): 20 to 26 s each on 16 vCPUs (AMD EPYC).", "Of these, the runs added for the analysis of the shells (methods run: r²SCAN+rVV10) used 6.9 vCPU-minutes.", "Of these, the runs added for the analysis of the Fermi level (methods run: r²SCAN+rVV10) used 5.3 vCPU-minutes.", "A calculation may also rest on runs that weren't added for it."]}}